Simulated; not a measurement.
{"formula": "MgPd15Bi4", "space_group": "P4/mmm", "property": "orbital make-up of the electronic states", "method": {"name": "r²SCAN, with Löwdin's projections of the states", "program": "our DFT code", "known_error": "In our tests on 61 crystals, our DFT code and VASP agreed within 0.05 eV on a centre and 1 point on a share nine times in ten, but another choice of orbitals often changes a share by 10 to 60% of itself, and typically moves a centre by 0.1 eV, or by 0.3 for an early metal's d and 0.7 for a metal's p."}, "notes": ["Our DFT code projects the states on free atoms' orbitals, made orthogonal by Löwdin's method, and our own script averages over energy, so counts and shares are approximate.", "A shell's centre is the mean energy of the middle 80% of its filled states, over all its element's atoms, and its marks are the means around their 10% and 90% points. Its count includes its share of the bonds, so a formally empty shell has one too.", "Energies are from the Fermi level, and states are counted down to −12 eV, or −17 for Bi 6s and Bi 6p. A shell may have gaps between its marks, so its centre is a mean and needn't be a level. Weight in a distant band can pull a mark far out, and the centre too.", "Densities of states are of both spins, and are converged to about 5%, except beside narrow peaks and in dips. Those at the Fermi level are averaged over about 0.1 eV, so beside a steep edge they take in its tail.", "The rest of the states lies in shells that aren't named, such as most elements' outer s, or in no orbital, as between the atoms. Most metals' empty p shells aren't projected on, so their neighbours' counts and shares take in part of that weight.", "These states are calculated without spin–orbit coupling, which would split Bi 6p."], "structure": {"cell": {"a": 4.081, "c": 20.201}, "sites": [["Mg", "1a", 0, 0, 0], ["Pd", "1c", 0.5, 0.5, 0], ["Pd", "2e", 0, 0.5, 0.5], ["Pd", "2h", 0.5, 0.5, 0.1992], ["Pd", "2h", 0.5, 0.5, 0.3992], ["Pd", "4i", 0, 0.5, 0.0938], ["Pd", "4i", 0, 0.5, 0.2972], ["Bi", "2g", 0, 0, 0.1896], ["Bi", "2g", 0, 0, 0.3971]], "relaxed_in": "r²SCAN", "starting_structure": "a calculated one from the Alexandria database"}, "values": {"filled_shells": {"Pd 4d": {"electrons_per_atom": 9.4, "centre_eV": -2.87, "lower_mark_eV": -4.7, "upper_mark_eV": -1.2}, "Bi 6s": {"electrons_per_atom": 1.7, "centre_eV": -11.5, "lower_mark_eV": -12.8, "upper_mark_eV": -2.7}, "Bi 6p": {"electrons_per_atom": 2.9, "centre_eV": -4.78, "lower_mark_eV": -6.3, "upper_mark_eV": -1.4}}, "states_at_the_fermi_level_per_eV_per_atom": 0.42, "mean_states_per_eV_per_atom_in_ranges_from_the_fermi_level": {"−1.5 to 0 eV": 0.74, "−0.3 to 0 eV": 0.25, "0 to 0.3 eV": 0.64, "0 to 1.5 eV": 0.43}, "shares_at_the_fermi_level_percent": {"Pd 4d": 56, "Bi 6p": 28, "Bi 6s": 2, "the rest": 14}, "states_at_the_fermi_level_per_eV_per_atom_of_its_element": {"Pd 4d": 0.32, "Bi 6s": 0.037, "Bi 6p": 0.6}}, "ground_state": {"method": "r²SCAN", "program": "our DFT code", "energy_above_hull_meV_per_atom": 10, "magnetic_order": "none"}, "notes_on_the_results": {"notes": ["Within 1.5 eV of the Fermi level the density of states, per eV and atom and averaged over about 0.1 eV, is highest (1.58) at the lower end of that range. Within 1.5 eV of the Fermi level it is lowest (0.23) at −0.20 eV."]}, "run_times": {"this_property": ["Our DFT code, r²SCAN single point with density of states (20 atoms, 243 k-points, 1,024-point k-mesh for the density of states): 99 s on 16 vCPUs (Intel Xeon)."]}}